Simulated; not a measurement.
{"formula": "Ba4FeTa10O30", "space_group": "Imm2", "property": "effective masses", "method": {"name": "r²SCAN+U without spin–orbit coupling or phonons, as the bare bands' conductivity masses, averaged over each edge's carriers at 300 K", "program": "The DFT code and BoltzTraP2 26.3.1"}, "notes": ["A carrier's mass is the harmonic mean over directions.", "The distance to the next band is the least at one k-point, among the states within 0.1 eV of the edge.", "A density-of-states mass is that of one band with both spins which would hold as many carriers.", "Spin–orbit coupling on its heavy atoms can change the masses markedly.", "The moments are held in their order, which a real crystal may have lost at 300 K. Another order, even of nearly the same energy, can halve or double a heavy mass.", "Values are capped at 50 mₑ. A heavier mass is only rough, and the interpolation's noise can make it far too light.", "The calculated cell is nearly 2 copies of a smaller one. That folds the bands, so the next band can be the same one, brought from another wavevector.", "These masses can depend strongly on the U, and with the same U two codes differed by a quarter in one of our tests. Real carriers in such a crystal may hop as small polarons, which are left out.", "The remaining notes are on the crystal's structure and ground state.", "In our tests on oxides, the gap in r²SCAN with a U missed measured ones by 0.5 eV on average, and was about as often too wide as too narrow.", "r²SCAN+U can choose the wrong magnetic order, or give one to a crystal that really has none."], "caution": "Some of these results are doubtful; see the notes after them.", "values": {"electron_mass_mₑ": 0.62, "electron_masses_by_direction_mₑ": {"along a": 0.38, "along b": 0.46, "along c": "over 50"}, "electron_density_of_states_mass_mₑ": 1.7, "effective_density_of_conduction_states_at_300_K_per_cm3": 5.7e+19, "distance_to_the_next_conduction_band_of_its_spin_eV": 0.25, "distance_to_the_conduction_bottom_of_the_other_spin_eV": 0.0, "hole_mass_mₑ": "over 50", "hole_masses_by_direction_mₑ": {"along a": "over 50", "along b": "over 50", "along c": "over 50"}, "hole_density_of_states_mass_mₑ": 11, "effective_density_of_valence_states_at_300_K_per_cm3": 9.5e+20, "distance_to_the_next_valence_band_of_its_spin_eV": 0.99, "distance_to_the_valence_top_of_the_other_spin_eV": 0.78}, "structure": {"cell": {"a": 7.808, "b": 10.221, "c": 15.185}, "sites": [["Ba", "2a", 0, 0, 0], ["Ba", "2a", 0, 0, 0.4097], ["Ba", "2b", 0, 0.5, 0.4907], ["Ba", "2b", 0, 0.5, 0.8961], ["Fe", "2a", 0, 0, 0.6798], ["Ta", "4c", 0.2507, 0, 0.2007], ["Ta", "8e", 0.2485, 0.314, 0.0724], ["Ta", "8e", 0.2499, 0.3158, 0.3247], ["O", "2a", 0, 0, 0.1833], ["O", "2b", 0, 0.5, 0.7191], ["O", "4c", 0.236, 0, 0.8721], ["O", "4c", 0.2834, 0, 0.5341], ["O", "4d", 0, 0.1416, 0.5708], ["O", "4d", 0, 0.1967, 0.8464], ["O", "4d", 0, 0.2966, 0.0784], ["O", "4d", 0, 0.3344, 0.3303], ["O", "8e", 0.2155, 0.1359, 0.7035], ["O", "8e", 0.2332, 0.2471, 0.454], ["O", "8e", 0.2226, 0.3693, 0.6076], ["O", "8e", 0.2307, 0.1299, 0.2967]], "relaxed_in": "r²SCAN+U (U = 2.5 eV on Fe)", "starting_structure": "a calculated one from the Materials Project"}, "ground_state": {"method": "r²SCAN+U", "program": "dft", "energy_above_hull_meV_per_atom": 12, "magnetic_order": "ferromagnetic", "kind_of_order_is_decided_in_this_method": false}, "notes_on_the_results": {"notes": ["Electrons: 0.38 mₑ along a, 0.46 along b and 3400 along c, with a harmonic mean of 0.62. Their density-of-states mass, that of one band with both spins which would hold as many carriers as all their valleys do, is 1.73 mₑ. At the edge's own wavevector, the next band of its spin lies 0.59 eV higher. Among the states within 0.1 eV of the edge, that vertical distance falls to about 0.25 eV. The other spin's edge lies at about the same level.", "Holes: 110 mₑ along a, 190 along b and 270 along c, with a harmonic mean of 170. Their density-of-states mass, that of one band with both spins which would hold as many carriers as all their valleys do, is 11.3 mₑ. At the edge's own wavevector, the next band of its spin lies 1.01 eV lower. Among the states within 0.1 eV of the edge, that vertical distance falls to about 0.99 eV. The other spin's edge lies about 0.78 eV lower.", "The remaining notes are on the crystal's structure and ground state.", "The magnetic order is undecided, since the lowest states are too close to rank with confidence. The spins lie 7.8 Å or more apart and hardly couple, so they would be paramagnetic at all but the lowest temperatures."], "on_the_method": {"known_error": "We have no test on magnets or on bands as narrow as its holes', whose masses depend strongly on the functional and the U, and whose real carriers often hop as small polarons."}}, "run_times": {"this_property": ["r²SCAN+U single point with band energies, 7 runs (45 atoms, 96 k-points, spin-polarised): from 1.8 min (bands at 24 k-points) to 6.1 min (bands at 248 k-points) on 16 vCPUs (AMD EPYC), summing to 32 min.", "BoltzTraP2, band interpolation and Boltzmann transport (45 atoms, 6 bands, 341 irreducible k-points): 3 s on 4 vCPUs (AMD EPYC).", "Together these used 8.6 vCPU-hours."]}}